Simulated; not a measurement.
{"formula": "MgBeSi2As4", "space_group": "I-4", "property": "second-order optical susceptibility", "method": {"name": "r²SCAN perturbation theory to third order, for the electrons at low frequency with the ions held", "program": "The DFT code, with our own scripts for the figures over directions", "known_error": "In our tests on CdTe, ZnGeP₂, GaAs and ZnO, whose gaps in r²SCAN are under 1.5 eV, the largest entries were 1.2, 1.2, 1.35 and 3.2 times those measured with infrared light (ZnO's by Zu et al., arXiv:2304.14532), and a smaller entry was far rougher."}, "notes": ["The response has local fields but no excitons, and keeps r²SCAN's own gap, which is about 1.5 eV on its k-mesh, though a mesh can miss the band edges.", "d is half of χ⁽²⁾, in Voigt's notation with x, y and z along a, b and c. Symmetry, and Kleinman's at low frequency, gives the entries that aren't listed, and all change sign in the inverted crystal.", "A powder's d is Kurtz and Perry's root mean square over orientations, which ignores phase matching. The largest d is a size, without its sign.", "The remaining notes are on the crystal's structure and ground state.", "The gap in r²SCAN is typically 20 to 30% too narrow, by our tests."], "structure": {"cell": {"a": 5.576, "c": 10.884}, "sites": [["Mg", "2a", 0, 0, 0], ["Be", "2c", 0, 0.5, 0.25], ["Si", "2b", 0, 0, 0.5], ["Si", "2d", 0, 0.5, 0.75], ["As", "8g", 0.2299, 0.2408, 0.3665]], "relaxed_in": "r²SCAN", "starting_structure": "a calculated one from the Open Quantum Materials Database"}, "values": {"powder_d_pm_per_V": 41.4, "largest_d_with_pump_and_harmonic_polarised_alike_pm_per_V": 56.6, "light_polarised_for_that_d": "at θ = 55° from z and φ = −39° from x", "d_pm_per_V": {"d14": -48.0, "d31": 9.79}, "refractive_indices_for_light_polarised": {"across c": 3.043, "along c": 3.111}, "miller_ratio_pm_per_V": 0.07}, "ground_state": {"method": "r²SCAN", "program": "dft", "energy_above_hull_meV_per_atom": 47, "magnetic_order": "none"}, "notes_on_the_results": {"notes": ["Miller's ratio is the powder's d over the cube of the mean linear susceptibility. The run bounds its own numerical error at 0.02 pm/V in an entry of d."]}, "run_times": {"this_property": ["r²SCAN DFPT Raman tensors and χ⁽²⁾ with their ground state (8 atoms, 4×4×4 k-mesh, 8×8×8 k-mesh for the density and further k-points of its own for the field's response): 3.4 min on 16 vCPUs (AMD EPYC)."]}}